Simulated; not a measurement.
{"formula": "EuSiF6", "space_group": "R-3m", "property": "refractive index and optical absorption", "method": {"name": "r²SCAN by independent particles, moved to HSE06's gap, without excitons, local fields, phonons or spin–orbit coupling", "program": "dft", "known_error": "We have no test on magnets, and in our tests on 54 other crystals with direct gaps over 1.2 eV, it missed the refractive index measured below the gap by 3% on average."}, "notes": ["The onsets share the error of HSE06's gap. In our tests on three rock-salt chalcogenides of divalent europium, HSE06's gap was 1 to 1.5 eV narrower than the measured one, and we have no test on its other compounds.", "The remaining notes are on the crystal's structure and ground state.", "r²SCAN can make the volume of a compound of divalent Eu 5% too small.", "Going by its formulas, the lowest mixture of competing phases holds more trivalent Eu than the crystal does. r²SCAN binds that ion too weakly, and so puts the crystal too low against that mixture, by up to about 30 meV per atom.", "r²SCAN puts europium's filled 4f states too high, so the real gap may be much wider than r²SCAN's.", "r²SCAN can choose the wrong magnetic order, or give one to a crystal that really has none."], "caution": "Some of these results are doubtful; see the notes after them.", "structure": {"cell": {"a": 6.981, "c": 6.664}, "sites": [["Eu", "3a", 0, 0, 0], ["Si", "3b", 0, 0, 0.5], ["F", "18h", 0.1128, 0.8872, 0.6504]], "relaxed_in": "r²SCAN", "starting_structure": "a calculated one, made by putting other elements into a structure from the Materials Project or the Crystallography Open Database and relaxing it with the learned potential PET-OMat"}, "values": {"refractive_index_at_long_wavelengths": 1.49, "electronic_permittivity": 2.22, "refractive_index_at_589_nm": 1.5, "refractive_index_at_589_nm_by_polarisation": {"across c": 1.49, "along c": 1.51}, "birefringence_at_long_wavelengths": 0.017, "birefringence_at_589_nm": 0.017, "abbe_number": 70, "onset_of_direct_absorption_at_1_per_μm_eV": 5.66, "onset_above_band_gap_eV": 1.01, "onset_of_direct_absorption_at_10_per_μm_eV": 5.82, "direct_absorption_at_589_nm_per_μm": 0, "efficiency_of_an_ideal_solar_cell_0.5_μm_thick_by_direct_absorption_percent": 0.0}, "ground_state": {"method": "r²SCAN", "program": "dft", "energy_above_hull_meV_per_atom": 0, "magnetic_order": "ferromagnetic", "kind_of_order_is_decided_in_this_method": false}, "notes_on_the_results": {"notes": ["Every transition is moved up by 2.41 eV, which makes the least direct gap 4.67 eV, as in HSE06. That is also its band gap, to within 0.02 eV.", "The transition across r²SCAN's least direct gap, at Γ, is forbidden or nearly so: its Kane energy 2|p|²/m is under 0.01 eV. No transition at that point up to 3.0 eV higher has a mean Kane energy of 1 eV.", "Direct absorption that is under 1 per μm, but can still matter in a thick piece, begins at the least direct gap of 4.67 eV.", "The polarisations' onsets lie close together: their spread, from where one reaches 1 per μm to where all do, is 0.08 eV.", "Up to 12 eV, the mean ε₂, smoothed by 0.1 eV, has a peak of 1.4 at 6.0 eV.", "The shift exceeds the gap that it corrects, so the strength of the absorption near the edge is uncertain. Where that absorption is strong, the index is uncertain too, even at long wavelengths. In a magnet one shift for all transitions is crude, and those within an ion's own shell, which colour many such crystals, are missing. r²SCAN misplaces the f levels of Eu, so the transitions from or to them are unreliable.", "The remaining notes are on the crystal's structure and ground state.", "The magnetic order is undecided, since the lowest states are too close to rank with confidence.", "The gap depends on the order: in r²SCAN and on the same k-points, another state, with opposed spins and no net moment, has a gap that is 0.18 eV wider."]}, "run_times": {"this_property": ["HSE06 single point with band energies (8 atoms, 5×5×5 k-mesh, bands at 5 k-points, spin-polarised): 24 s on 16 vCPUs (AMD EPYC).", "r²SCAN single point with independent-particle optics (8 atoms, 8×8×8 k-mesh, 70 bands, k·p interpolation between the k-points, spin-polarised): 69 s on 4 vCPUs (Intel Xeon).", "r²SCAN single point with independent-particle optics (8 atoms, 8×8×8 k-mesh, 1 k-point for the optics, 24 empty bands, spin-polarised): 20 s on 4 vCPUs (AMD EPYC).", "Together these used 12 vCPU-minutes."]}}